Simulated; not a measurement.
{"formula": "Zr3Rh2AuAl3", "space_group": "P-62m", "property": "orbital make-up of the electronic states", "method": {"name": "r²SCAN, with Löwdin's projections of the states", "program": "our DFT code", "known_error": "In our tests on 61 crystals, our DFT code and VASP agreed within 0.05 eV on a centre and 1 point on a share nine times in ten, but another choice of orbitals often changes a share by 10 to 60% of itself, and typically moves a centre by 0.1 eV, or by 0.3 for an early metal's d and 0.7 for a metal's p."}, "notes": ["Our DFT code projects the states on free atoms' orbitals, made orthogonal by Löwdin's method, and our own script averages over energy, so counts and shares are approximate.", "A shell's centre is the mean energy of the middle 80% of its filled states, over all its element's atoms, and its marks are the means around their 10% and 90% points. Its count includes its share of the bonds, so a formally empty shell has one too.", "Energies are from the Fermi level, and states are counted down to −12 eV, or −17 for Zr 4d and Al 3p. A shell may have gaps between its marks, so its centre is a mean and needn't be a level. Weight in a distant band can pull a mark far out, and the centre too.", "Densities of states are of both spins, and are converged to about 5%, except beside narrow peaks and in dips. Those at the Fermi level are averaged over about 0.1 eV, so beside a steep edge they take in its tail.", "The rest of the states lies in shells that aren't named, such as most elements' outer s, or in no orbital, as between the atoms. Most metals' empty p shells aren't projected on, so their neighbours' counts and shares take in part of that weight.", "These states are calculated without spin–orbit coupling, which would split Au 5d."], "structure": {"cell": {"a": 7.274, "c": 3.464}, "sites": [["Zr", "3f", 0.4034, 0, 0], ["Rh", "2d", "1/3", "2/3", 0.5], ["Au", "1a", 0, 0, 0], ["Al", "3g", 0.7306, 0, 0.5]], "relaxed_in": "r²SCAN", "starting_structure": "a calculated one from the Open Quantum Materials Database"}, "values": {"filled_shells": {"Zr 4d": {"electrons_per_atom": 3.0, "centre_eV": -2.51, "lower_mark_eV": -5.3, "upper_mark_eV": -0.5}, "Rh 4d": {"electrons_per_atom": 8.3, "centre_eV": -3.04, "lower_mark_eV": -4.2, "upper_mark_eV": -1.5}, "Au 5d": {"electrons_per_atom": 9.5, "centre_eV": -6.29, "lower_mark_eV": -7.3, "upper_mark_eV": -4.6}, "Al 3p": {"electrons_per_atom": 2.4, "centre_eV": -3.07, "lower_mark_eV": -6.8, "upper_mark_eV": -0.6}}, "states_at_the_fermi_level_per_eV_per_atom": 0.23, "mean_states_per_eV_per_atom_in_ranges_from_the_fermi_level": {"−1.5 to 0 eV": 0.58, "−0.3 to 0 eV": 0.44, "0 to 0.3 eV": 0.21, "0 to 1.5 eV": 0.63}, "shares_at_the_fermi_level_percent": {"Zr 4d": 42, "Rh 4d": 23, "Al 3p": 19, "Au 5d": 2, "the rest": 15}, "states_at_the_fermi_level_per_eV_per_atom_of_its_element": {"Zr 4d": 0.29, "Rh 4d": 0.24, "Au 5d": 0.034, "Al 3p": 0.13}}, "ground_state": {"method": "r²SCAN", "program": "our DFT code", "energy_above_hull_meV_per_atom": 43, "magnetic_order": "none"}, "notes_on_the_results": {"notes": ["Within 1.5 eV of the Fermi level the density of states, per eV and atom and averaged over about 0.1 eV, is highest (0.99) at the upper end of that range. Within 1.5 eV of the Fermi level it is lowest (0.21) at +0.10 eV."]}, "run_times": {"this_property": ["Our DFT code, r²SCAN single point with density of states (9 atoms, 360 k-points, 2,299-point k-mesh for the density of states): 23 s on 16 vCPUs (AMD EPYC)."]}}